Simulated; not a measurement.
{"formula": "MnAlCr4S8", "space_group": "F-43m", "property": "relaxed structure and formation energy", "method": {"name": "r²SCAN", "program": "dft", "known_error": "On magnetic metals in our tests, it missed measured formation enthalpies by 0.08 eV per atom and volumes by 2% on average. Its competing phases and elements may have used any of our builds. Put on one zero, their energies agreed within 0.13 meV per atom in nine of ten, but about one magnetic run in fifty ended in another state."}, "notes": ["A learned potential took the relaxation's first steps, and DFT finished it. No distortion of lower symmetry was looked for, except any that an order of spins or orbitals brings, so the crystal may be unstable against one.", "The hull is built from a list of measured and predicted phases of these elements, in the same method. Most of those were relaxed by a learned potential and then loosely by DFT, which in a few left the potential's cell as it was.", "In our tests the cohesive energies of 22 transition metals missed by 0.4 eV per atom on average, and a compound carries its elements' errors in proportion.", "The states at the Fermi level are averaged over about 0.1 eV.", "A label such as S1 counts that element's sites, in the structure's order.", "Our list of phases has no other structure of this formula, so none was compared.", "Without a U, r²SCAN can turn an insulating sulfide or selenide with moments into a metal, as r²SCAN did GaV₄S₈ in our tests, though most such metals had no gap in HSE06 either.", "r²SCAN can give a metal moments that are too large, or that the real one lacks, and can choose the wrong order."], "structure": {"cell": {"a": 10.049}, "sites": [["Mn", "4a", 0, 0, 0], ["Al", "4c", 0.25, 0.25, 0.25], ["Cr", "16e", 0.6279, 0.6279, 0.6279], ["S", "16e", 0.3822, 0.3822, 0.3822], ["S", "16e", 0.8648, 0.8648, 0.8648]], "relaxed_in": "r²SCAN", "before_relaxation": {"source": "a guess, made by putting other elements into another crystal's structure, and relaxing or resizing it with learned potentials", "space_group": "F-43m", "cell": {"a": 10.058}, "sites": [["Mn", "4a", 0, 0, 0], ["Al", "4c", 0.25, 0.25, 0.25], ["Cr", "16e", 0.6267, 0.6267, 0.6267], ["S", "16e", 0.3817, 0.3817, 0.3817], ["S", "16e", 0.8644, 0.8644, 0.8644]]}}, "values": {"formation_energy_eV_per_atom": -1.092, "energy_above_hull_meV_per_atom": 18, "cohesive_energy_eV_per_atom": 4.26, "band_gap_eV": 0.0, "states_at_fermi_level_per_eV_per_atom": 0.35, "unenhanced_sommerfeld_coefficient_mJ_per_K2_per_mol_of_atoms": 0.82, "density_g_per_cm3": 3.58, "volume_Å3_per_atom": 18.12, "magnetic_order": "ferrimagnetic", "kind_of_order_is_decided_in_this_method": true, "net_moment_μB_per_formula_unit": 7.91, "dimensions_of_bonding": 3, "is_polar": false, "nearest_neighbours_Å": {"Al–S": 2.3, "Mn–S": 2.35, "Cr–S": 2.38}, "neighbours": {"Mn": "4 S at 2.35 Å [MnS₄ tetrahedron]", "Al": "4 S at 2.30 Å [AlS₄ tetrahedron]", "Cr": "6 S (3 at 2.38 and 3 at 2.47 Å) [CrS₆ octahedron, angles 85 to 94°]", "S1": "1 Al at 2.30 Å and 3 Cr at 2.47 Å", "S2": "1 Mn at 2.35 Å and 3 Cr at 2.38 Å"}, "shortest_distances_of_other_pairs_Å": {"Cr–Cr": 3.47}, "lowest_mixture_of_other_formulas": [{"formula": "AlCr5S8", "space_group": "F-43m", "share_of_atoms": 0.5, "formation_energy_eV_per_atom": -1.078, "structure_is_from": "OQMD"}, {"formula": "Mn2AlCr3S8", "space_group": "R-3m", "share_of_atoms": 0.5, "formation_energy_eV_per_atom": -1.143, "structure_is_by_analogy": true}], "energy_above_that_mixture_meV_per_atom": 18}, "notes_on_the_results": {"notes": ["Through its 4 S, Mn shares corners with 12 Cr. Through its 4 S, Al shares corners with 12 Cr. Through its 6 S, Cr shares edges with 6 Cr, and corners with 3 Mn and 3 Al.", "The formation energy is relative to antiferromagnetic δ-Mn (lower in r²SCAN than its usual form), fcc Al, antiferromagnetic bcc Cr and orthorhombic S₈.", "The relaxed crystal is itself among the listed phases, one built by analogy with a form of CuAlCr₄S₈.", "Its Fermi level lies about 0.4 eV above a gap of about 1.1 eV, with 1 electron between them for every 14 atoms."]}, "run_times": {"relaxation_and_ground_state": ["The learned potential PET-OMat, first guess at the structure, which DFT may not use (14 atoms): 11 s on 4 vCPUs (AMD EPYC).", "r²SCAN single point, 5 runs (14 atoms, spin-polarised): from 16 s (6×6×6 k-mesh, light settings) to 49 s (7×7×7 k-mesh) on 4 vCPUs (AMD EPYC), summing to 2.4 min.", "r²SCAN single point, 8 runs (spin-polarised, light settings): from 13 s (14 atoms, 6×6×6 k-mesh) to 35 s (28 atoms, 108 k-points) on 16 vCPUs (AMD EPYC), summing to 2.5 min.", "r²SCAN relaxation, 3 runs (spin-polarised): from 18 s (14 atoms, 6×6×6 k-mesh, 6 steps) to 36 s (28 atoms, 72 k-points, 6 steps) on 16 vCPUs, summing to 73 s.", "r²SCAN single point with band energies (14 atoms, 7×7×7 k-mesh, bands at 45 k-points, spin-polarised): 21 s on 16 vCPUs (AMD EPYC).", "Together these used 76 vCPU-minutes."]}}